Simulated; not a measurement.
{"formula": "SrC2", "space_group": "I4/mmm", "property": "relaxed structure and ground state", "method": {"name": "vdW-DF3-opt2", "program": "VASP 6.6.1", "in_general": "The crystal is relaxed with density functional theory in VASP, a plane-wave PAW code, using vdW-DF3-opt2, a nonlocal van der Waals functional, with spin. DFT starts from a learned potential's guess (PET-MAD or PET-OMat) where that lies near the starting structure, and from the starting structure too where the guess goes far. A few collinear magnetic orders are tried wherever a moment survives, and the relaxation keeps the starting symmetry unless such an order lowers it. All this is at 0 K, for perfectly ordered crystals, without zero-point energy, spin–orbit coupling or a Hubbard U. VASP gives the energies, forces and stresses, and our own optimiser moves the atoms and the cell, with the stress corrected for the finite cutoff."}, "values": {"volume_Å3_per_atom": 18.6, "density_g_per_cm3": 3.32, "formation_energy_eV_per_atom": -0.054, "band_gap_eV": 1.54, "least_direct_gap_eV": 2.36, "magnetic_order": "none"}, "structure": {"cell": {"a": 4.06, "c": 6.768}, "sites": [["Sr", "2a", 0, 0, 0], ["C", "4e", 0, 0, 0.407]], "relaxed_in": "vdW-DF3-opt2", "starting_structure": "a calculated one from the Materials Project", "before_relaxation": {"space_group": "I4/mmm", "cell": {"a": 4.098, "c": 6.813}, "sites": [["Sr", "2a", 0, 0, 0], ["C", "4e", 0, 0, 0.4079]]}}, "notes_on_the_results": {"notes": ["Relaxed SrC₂: space group I4/mmm, 3 atoms in the primitive cell, 18.60 Å³ per atom, 3.32 g/cm³", "Neighbours: Sr has 10 C (2 at 2.75 and 8 at 2.94 Å). C has 1 C at 1.26 Å and 5 Sr (1 at 2.75 and 4 at 2.94 Å).", "Formation energy: −0.054 eV per atom, from fcc Sr (space group Fm-3m) and graphite (space group P6_3/mmc).", "Magnetism: no moments survive from a start with parallel spins.", "Band gap (vdW-DF3-opt2): 1.54 eV, indirect, from a point near k = (0, 0, 0.8) to the zone-boundary point k = (0.5, 0.5, 0). The least direct gap is 2.36 eV, at the zone-boundary point k = (0.5, 0.5, 0). Here k is in the reciprocal axes of the conventional cell."]}, "run_times": {"this_calculation": ["VASP, vdW-DF3-opt2 single point, 2 runs (3 atoms): 14 s (432 k-points) and 15 s (75 k-points, spin-polarised, light settings) on 16 vCPUs.", "The learned potential PET-OMat, finite-difference Hessian to precondition DFT's relaxation (3 atoms): 10 s on 4 vCPUs (AMD EPYC).", "VASP, vdW-DF3-opt2 relaxation (3 atoms, 75 k-points, 3 steps): 27 s on 16 vCPUs (AMD EPYC).", "VASP, vdW-DF3-opt2 single point with band energies (3 atoms, 200 k-points, bands at 116 k-points): 12 s on 16 vCPUs (AMD EPYC).", "Together these used 19 vCPU-minutes."]}}